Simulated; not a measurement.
{"formula": "Y6AuTe2", "space_group": "Pnma", "property": "magnetic ground state among collinear orders", "method": {"name": "r²SCAN+rVV10", "program": "dft", "known_error": "On metals with no moment on V to Ni or in an f shell in our tests, it told rightly whether a magnet has a net moment or is an antiferromagnet in 4 of 7, gave moments to 7 of 18 that have no magnetic order, and made weak magnets' moments several times too large. Its competing phases and elements may have used one too. Put on one zero, their energies agreed within 0.13 meV per atom in nine of ten, but about one magnetic run in fifty ended in another state."}, "notes": ["The moments are spins alone, and a site's is that within a sphere whose radius is about 0.4 of its atom's shortest bond.", "A label such as Y3 counts that element's sites, in the structure's order."], "caution": "Some of these results are doubtful; see the notes after them.", "structure": {"cell": {"a": 21.76, "b": 4.069, "c": 11.573}, "sites": [["Y", "4c", 0.0055, 0.25, 0.113], ["Y", "4c", 0.11, 0.25, 0.8083], ["Y", "4c", 0.1595, 0.25, 0.5279], ["Y", "4c", 0.2647, 0.25, 0.2447], ["Y", "4c", 0.358, 0.25, 0.5645], ["Y", "4c", 0.4737, 0.25, 0.8787], ["Au", "4c", 0.4247, 0.25, 0.1285], ["Te", "4c", 0.124, 0.25, 0.268], ["Te", "4c", 0.236, 0.25, 0.9589]], "relaxed_in": "r²SCAN+rVV10", "starting_structure": "a calculated one from the Materials Cloud three-dimensional crystals database, as copied in the data set Massive Atomic Diversity"}, "values": {"magnetic_order": "ferromagnetic", "kind_of_order_is_decided_in_this_method": true, "net_moment_μB_per_formula_unit": 0.66, "magnetisation_T": 0.03, "site_moments_μB": {"Y3": 0.03, "Y4": 0.13, "Y5": 0.14, "Y6": -0.03}, "spin_polarisation_at_fermi_level_percent": -14, "with_spin_orbit": {"net_spin_moment_μB_per_formula_unit": 0.65}, "without_it_on_the_same_k_points": {"net_spin_moment_μB_per_formula_unit": 0.66}, "list_of_orders": [{"order": "parallel spins", "energy_meV_per_magnetic_atom": 0}, {"order": "no moments", "energy_meV_per_magnetic_atom": 7.8}]}, "ground_state": {"method": "r²SCAN+rVV10", "program": "dft", "energy_above_hull_meV_per_atom": 0}, "notes_on_the_results": {"notes": ["The values with spin–orbit coupling rest on a further run, with no atom moved and the spins started along c. All the others leave it out. A first run with the coupling lost most or all of the spin moments, or their order, so the values with it are from a repeat, which started from larger moments and ended lower in energy.", "By their coarse meshes of k-points, the list's energies can be several meV off.", "The polarisation is averaged over about 0.1 eV, and is negative since it favours the minority spin.", "Learned potentials relaxed some other structures of this formula and put them higher, and DFT didn't calculate them, so one may still be lower.", "DFT often gives a metal weak moments that the real one lacks, so this one's may not be real.", "This is the lowest state found from eight collinear starts. The list's distances and energies, per magnetic atom, are from rougher runs with fewer k-points, on the structure relaxed from parallel spins. With the two compared states relaxed and with the full k-points, the best other state lies 7.7 meV per magnetic atom higher. The atoms that count as magnetic here are 1/3 of the Y."]}}